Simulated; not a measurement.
{"formula": "Ca2NiF6", "space_group": "P4_2/mnm", "property": "infrared spectrum", "method": {"name": "r²SCAN+U (U = 2.4 eV on Ni), from the harmonic vibrations at Γ and the Born charges, with those charges from Berry phases, and with the electronic permittivity in HSE06", "program": "dft", "known_error": "In our tests of r²SCAN on 200 measured infrared and Raman lines of 41 crystals, half of the frequencies were within 1.6% and nine in ten within 7%, soft ones worst, but no intensity was compared with a measurement; none of those tests was on a magnet."}, "notes": ["In our tests HSE06's electronic permittivity was 5% below the measured one in MnO, and 7 to 25% below PBEsol+U's in four oxides.", "By symmetry, the optical modes are 4A1g + 2B1g + 4B2g + 6Eg, seen in Raman spectra alone; 4A2u + 8Eu, seen in infrared spectra alone; and A1u + 2A2g + 5B1u + B2u, seen in neither.", "Only a few kinds of bond are examined in naming a mode's motion, so it may also stretch others.", "The lines are at their harmonic, transverse frequencies. Stability away from Γ wasn't calculated. Intensities are areas, averaged over directions and for a mole of the formula as it's written. A relative one has the largest as 100, and is null where symmetry forbids the line. Brackets give the direction of the field that is absorbed. Only the main shares of the kinetic energy are given.", "The remaining notes are on the crystal's structure and ground state.", "In our tests on five chlorides and bromides, the gap in r²SCAN with a U was up to 1.5 eV too narrow. We have tested no fluoride, whose gap may be several eV too narrow.", "r²SCAN+U can choose the wrong magnetic order, or give one to a crystal that really has none."], "caution": "The crystal's structure or ground state is in some doubt; see the notes after the results.", "values": {"infrared_active_lines": 12, "strongest_line_cm-1": 384, "its_intensity_km_per_mol": 941, "total_intensity_km_per_mol": 2321, "highest_polar_longitudinal_frequency_cm-1": 522, "lines": [{"frequency_cm-1": 43, "symmetry": "B1g", "relative_intensity": null, "raman_active": true, "kinetic_energy": "F 100%", "motion": "turns NiF₆ groups"}, {"frequency_cm-1": 65, "symmetry": "Eg", "relative_intensity": null, "raman_active": true, "kinetic_energy": "Ca 61%, F 39%"}, {"frequency_cm-1": 94, "symmetry": "A2g", "relative_intensity": null, "raman_active": false, "kinetic_energy": "F 100%", "motion": "turns NiF₆ groups"}, {"frequency_cm-1": 98, "symmetry": "Eu (⊥ c)", "relative_intensity": 0, "raman_active": false, "kinetic_energy": "F 49%, Ni 39%", "motion": "shifts NiF₆ groups"}, {"frequency_cm-1": 132, "symmetry": "Eg", "relative_intensity": null, "raman_active": true, "kinetic_energy": "F 83%, Ca 17%"}, {"frequency_cm-1": 136, "symmetry": "B1u", "relative_intensity": null, "raman_active": false, "kinetic_energy": "Ca 44%, F 34%, Ni 22%"}, {"frequency_cm-1": 137, "symmetry": "A1u", "relative_intensity": null, "raman_active": false, "kinetic_energy": "F 100%", "motion": "bends NiF₆ groups"}, {"frequency_cm-1": 153, "symmetry": "Eu (⊥ c)", "relative_intensity": 23, "raman_active": false, "kinetic_energy": "F 56%, Ca 39%"}, {"frequency_cm-1": 182, "symmetry": "B2u", "relative_intensity": null, "raman_active": false, "kinetic_energy": "F 100%", "motion": "bends NiF₆ groups"}, {"frequency_cm-1": 187, "symmetry": "Eu (⊥ c)", "relative_intensity": 10, "raman_active": false, "kinetic_energy": "F 83%", "motion": "bends NiF₆ groups"}, {"frequency_cm-1": 196, "symmetry": "B1u", "relative_intensity": null, "raman_active": false, "kinetic_energy": "Ni 46%, F 39%, Ca 15%", "motion": "shifts NiF₆ groups"}, {"frequency_cm-1": 213, "symmetry": "B1g", "relative_intensity": null, "raman_active": true, "kinetic_energy": "F 100%", "motion": "bends NiF₆ groups"}, {"frequency_cm-1": 221, "symmetry": "Eg", "relative_intensity": null, "raman_active": true, "kinetic_energy": "Ca 67%, F 33%"}, {"frequency_cm-1": 227, "symmetry": "B2g", "relative_intensity": null, "raman_active": true, "kinetic_energy": "Ca 54%, F 46%"}, {"frequency_cm-1": 230, "symmetry": "A2g", "relative_intensity": null, "raman_active": false, "kinetic_energy": "F 100%", "motion": "bends NiF₆ groups"}, {"frequency_cm-1": 238, "symmetry": "Eu (⊥ c)", "relative_intensity": 0, "raman_active": false, "kinetic_energy": "Ni 58%, F 26%, Ca 16%", "motion": "bends NiF₆ groups"}, {"frequency_cm-1": 265, "symmetry": "A1g", "relative_intensity": null, "raman_active": true, "kinetic_energy": "Ca 59%, F 41%"}, {"frequency_cm-1": 269, "symmetry": "A2u (∥ c)", "relative_intensity": 2, "raman_active": false, "kinetic_energy": "Ni 50%, Ca 36%"}, {"frequency_cm-1": 271, "symmetry": "Eg", "relative_intensity": null, "raman_active": true, "kinetic_energy": "F 99%"}, {"frequency_cm-1": 291, "symmetry": "Eu (⊥ c)", "relative_intensity": 3, "raman_active": false, "kinetic_energy": "Ca 59%, Ni 37%"}, {"frequency_cm-1": 300, "symmetry": "Eg", "relative_intensity": null, "raman_active": true, "kinetic_energy": "F 73%, Ca 27%"}, {"frequency_cm-1": 312, "symmetry": "Eu (⊥ c)", "relative_intensity": 2, "raman_active": false, "kinetic_energy": "F 82%"}, {"frequency_cm-1": 319, "symmetry": "A2u (∥ c)", "relative_intensity": 52, "raman_active": false, "kinetic_energy": "F 69%, Ca 28%", "motion": "bends NiF₆ groups"}, {"frequency_cm-1": 333, "symmetry": "A2u (∥ c)", "relative_intensity": 34, "raman_active": false, "kinetic_energy": "F 77%, Ni 20%"}, {"frequency_cm-1": 341, "symmetry": "B1u", "relative_intensity": null, "raman_active": false, "kinetic_energy": "F 66%, Ca 28%"}, {"frequency_cm-1": 342, "symmetry": "A1g", "relative_intensity": null, "raman_active": true, "kinetic_energy": "F 68%, Ca 32%", "motion": "stretches Ni–F antisymmetrically"}, {"frequency_cm-1": 348, "symmetry": "B2g", "relative_intensity": null, "raman_active": true, "kinetic_energy": "F 100%", "motion": "stretches Ni–F antisymmetrically"}, {"frequency_cm-1": 368, "symmetry": "Eg", "relative_intensity": null, "raman_active": true, "kinetic_energy": "F 72%, Ca 28%"}, {"frequency_cm-1": 371, "symmetry": "A1g", "relative_intensity": null, "raman_active": true, "kinetic_energy": "F 94%", "motion": "bends NiF₆ groups"}, {"frequency_cm-1": 375, "symmetry": "Eu (⊥ c)", "relative_intensity": 18, "raman_active": false, "kinetic_energy": "F 81%", "motion": "stretches Ni–F antisymmetrically"}, {"frequency_cm-1": 377, "symmetry": "B1u", "relative_intensity": null, "raman_active": false, "kinetic_energy": "F 93%", "motion": "bends NiF₆ groups"}, {"frequency_cm-1": 384, "symmetry": "Eu (⊥ c)", "relative_intensity": 100, "raman_active": false, "kinetic_energy": "F 74%, Ca 17%"}, {"frequency_cm-1": 439, "symmetry": "A2u (∥ c)", "relative_intensity": 0, "raman_active": false, "kinetic_energy": "F 96%", "motion": "bends NiF₆ groups"}, {"frequency_cm-1": 459, "symmetry": "B2g", "relative_intensity": null, "raman_active": true, "kinetic_energy": "F 76%, Ca 24%", "motion": "bends NiF₆ groups"}, {"frequency_cm-1": 462, "symmetry": "A1g", "relative_intensity": null, "raman_active": true, "kinetic_energy": "F 97%", "motion": "stretches Ni–F symmetrically"}, {"frequency_cm-1": 468, "symmetry": "B1u", "relative_intensity": null, "raman_active": false, "kinetic_energy": "F 68%, Ni 21%", "motion": "stretches Ni–F antisymmetrically"}, {"frequency_cm-1": 491, "symmetry": "B2g", "relative_intensity": null, "raman_active": true, "kinetic_energy": "F 78%, Ca 22%", "motion": "stretches Ni–F symmetrically"}]}, "structure": {"cell": {"a": 5.008, "c": 10.138}, "sites": [["Ca", "4e", 0, 0, 0.334], ["Ni", "2a", 0, 0, 0], ["F", "4f", 0.2859, 0.2859, 0], ["F", "8j", 0.3141, 0.3141, 0.3476]], "relaxed_in": "r²SCAN+U (U = 2.4 eV on Ni)", "starting_structure": "a calculated one from the Alexandria database"}, "ground_state": {"method": "r²SCAN+U", "program": "dft", "energy_above_hull_meV_per_atom": 71, "magnetic_order": "ferromagnetic", "kind_of_order_is_decided_in_this_method": false}, "notes_on_the_results": {"notes": ["The Born charges, as means over directions and each element's atoms, are 2.36 for Ca, 2.08 for Ni and −1.13 for F. A line's dipole needn't follow from the mean Born charges, since their principal values run from −1.57 to −0.70 for F.", "The remaining notes are on the crystal's structure and ground state.", "The magnetic order is undecided, since the lowest states are too close to rank with confidence.", "The gap depends on the order: in r²SCAN+U and on the same k-points, another state, with opposed spins and no net moment, has a gap that is 0.07 eV wider."]}, "run_times": {"this_property": ["r²SCAN+U finite-difference Γ-point phonons with their ground state (18 atoms, 75 k-points, spin-polarised): 3.6 min on 16 vCPUs (Intel Xeon).", "r²SCAN+U single point with Berry-phase polarisation, 6 runs (18 atoms, 75 k-points, spin-polarised): 19 to 38 s each on 4 vCPUs (Intel Xeon), summing to 3.5 min.", "r²SCAN+U single point with Berry-phase polarisation, 7 runs (18 atoms, 75 k-points, spin-polarised): 11 to 31 s each on 16 vCPUs, summing to 2.5 min.", "HSE06 single point (18 atoms, 8 k-points, spin-polarised): 14 s on 16 vCPUs (AMD EPYC).", "HSE06 DFPT permittivity and Born charges with their ground state (18 atoms, 8 k-points, further k-points of its own for the field's response, spin-polarised): 3.3 min on 16 vCPUs (Intel Xeon).", "Together these used 2.8 vCPU-hours."]}}